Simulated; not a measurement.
{"formula": "AgV2(PO4)(P2O7)", "space_group": "C2/c", "property": "orbital make-up of the electronic states", "method": {"name": "r²SCAN+U (U = 1 eV on V), with Löwdin's projections of the states", "program": "our DFT code", "known_error": "In our tests on eleven compounds of Cr to Ni, VASP's U, which acts on other orbitals than our DFT code's, gave the d states 1 to 9 points more of the valence edge, in one made the lowest empty state another band's, and moved the d states' centre up by up to 0.4 eV and the anion's p down by up to 0.6 in the five where those were compared, while another choice of orbitals often changes a share by 10 to 60% of itself."}, "notes": ["Our DFT code projects the states on free atoms' orbitals, made orthogonal by Löwdin's method, and our own script averages over energy, so counts and shares are approximate.", "A shell's centre is the mean energy of the middle 80% of its filled states, over all its element's atoms, and its marks are the means around their 10% and 90% points. Its count includes its share of the bonds, so a formally empty shell has one too.", "What a shell has below the lowest energy that is counted, as in the 2s bands of N, O and F, is left out, so its count can be short.", "Energies are from the valence-band top, and states are counted down to −12 eV. A shell may have gaps between its marks, so its centre is a mean and needn't be a level. Weight in a distant band can pull a mark far out, and the centre too.", "The U lowers the filled states of the shell that it acts on and raises the empty ones, so these figures depend on its size.", "The shares of the highest filled and the lowest empty state are means over any states that are degenerate with them. Those within 0.3 eV can differ, since a flatter band nearby can outweigh that state.", "The rest of the states lies in shells that aren't named, such as most elements' outer s, or in no orbital, as between the atoms. Most metals' empty p shells aren't projected on, so their neighbours' counts and shares take in part of that weight.", "The remaining notes are on the crystal's structure and ground state.", "In our tests on oxides, the gap in r²SCAN with a U missed measured ones by 0.5 eV on average, and was about as often too wide as too narrow.", "r²SCAN+U can choose the wrong magnetic order, or give one to a crystal that really has none."], "caution": "The crystal's structure or ground state is in some doubt; see the notes after the results.", "structure": {"cell": {"a": 11.586, "b": 8.568, "c": 8.765, "beta": 114.37}, "sites": [["Ag", "4c", 0.25, 0.25, 0], ["V", "8f", 0.1249, 0.2389, 0.5406], ["P", "4e", 0, 0.9581, 0.25], ["P", "8f", 0.1121, 0.438, 0.215], ["O", "4e", 0, 0.5155, 0.25], ["O", "8f", 0.0552, 0.3311, 0.0648], ["O", "8f", 0.0702, 0.0551, 0.4064], ["O", "8f", 0.1004, 0.1477, 0.7283], ["O", "8f", 0.1876, 0.4276, 0.6927], ["O", "8f", 0.1878, 0.344, 0.3762]], "relaxed_in": "r²SCAN+U (U = 1 eV on V)", "starting_structure": "a calculated one from the Alexandria database"}, "values": {"filled_shells": {"Ag 4d": {"electrons_per_atom": 10.0, "centre_eV": -2.04, "lower_mark_eV": -3.3, "upper_mark_eV": -1.3}, "V 3d": {"electrons_per_atom": 3.1, "centre_eV": -2.39, "lower_mark_eV": -7.1, "upper_mark_eV": -0.2}, "P 3p": {"electrons_per_atom": 1.1, "centre_eV": -7.04, "lower_mark_eV": -9.9, "upper_mark_eV": -4.1}, "O 2p": {"electrons_per_atom": 5.0, "centre_eV": -4.76, "lower_mark_eV": -8.2, "upper_mark_eV": -2.3}}, "shares_within_0.3_eV_of_the_valence_band_top_percent": {"V 3d": 71, "O 2p": 26, "P 3p": 1, "Ag 4d": 1, "the rest": 2}, "shares_within_0.3_eV_of_the_conduction_band_bottom_percent": {"V 3d": 84, "O 2p": 12, "P 3p": 1, "the rest": 3}, "shares_of_the_highest_filled_state_percent": {"V 3d": 69, "O 2p": 29, "the rest": 2}, "shares_of_the_lowest_empty_state_percent": {"V 3d": 86, "O 2p": 9, "P 3p": 3, "the rest": 2}, "other_spins_edge_below_the_valence_band_top_eV": 1.04, "other_spins_edge_above_the_conduction_band_bottom_eV": 1.23, "top_and_bottom_have_opposite_spins": false}, "ground_state": {"method": "r²SCAN+U", "program": "our DFT code", "energy_above_hull_meV_per_atom": 7, "magnetic_order": "ferromagnetic"}, "notes_on_the_results": {"notes": ["The remaining notes are on the crystal's structure and ground state.", "The electrons with a U may settle in several states, and this is the lowest that a search found in this cell."]}, "run_times": {"this_property": ["Our DFT code, r²SCAN+U single point with density of states (34 atoms, 4×4×4 k-mesh, 567-point k-mesh for the density of states, spin-polarised): 3.3 min on 16 vCPUs (AMD EPYC)."]}}